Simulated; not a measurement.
{"formula": "RbSrCrCl6", "space_group": "P-31c", "property": "Bader charges", "method": {"name": "r²SCAN+U+rVV10 (U = 1 eV on Cr), with Bader's analysis of the density", "program": "our DFT code", "known_error": "In our tests on over 100 crystals, our DFT code's and VASP's mean charges of an element differed by 0.01 e in the median, and by about 0.3 e at most, in perchlorates, where our DFT code's match a calculation with all the electrons."}, "notes": ["A Bader charge is not an oxidation state: in a salt it's usually smaller, and in an alloy it also counts how the atoms share the space.", "Our own script averages the atoms' charges, and gives any maximum of the density on a bond between two like atoms of a non-metal or metalloid to those atoms.", "The remaining notes are on the crystal's structure and ground state.", "In our tests on five chlorides and bromides, the gap in r²SCAN with a U was up to 1.5 eV too narrow.", "r²SCAN+U+rVV10 can choose the wrong magnetic order, or give one to a crystal that really has none."], "caution": "The crystal's structure or ground state is in some doubt; see the notes after the results.", "values": {"mean_charges_e": {"Rb": 0.88, "Sr": 1.64, "Cr": 1.68, "Cl": -0.7}, "mean_basin_volumes_Å3": {"Rb": 28.6, "Sr": 19.3, "Cr": 9.2, "Cl": 34.5}}, "structure": {"cell": {"a": 7.003, "c": 13.007}, "sites": [["Rb", "2b", 0, 0, 0], ["Sr", "2c", "1/3", "2/3", 0.25], ["Cr", "2d", "2/3", "1/3", 0.25], ["Cl", "12i", 0.0547, 0.398, 0.643]], "relaxed_in": "r²SCAN+U+rVV10 (U = 1 eV on Cr)", "starting_structure": "a calculated one from the Alexandria database"}, "ground_state": {"method": "r²SCAN+U+rVV10", "program": "our DFT code", "energy_above_hull_meV_per_atom": 76, "magnetic_order": "ferromagnetic", "kind_of_order_is_decided_in_this_method": false}, "notes_on_the_results": {"notes": ["The basins leave out 4% of the cell, where the density is under 0.001 electrons per bohr³.", "The remaining notes are on the crystal's structure and ground state.", "The magnetic order is undecided, since the lowest states are too close to rank with confidence. The spins lie 7.0 Å or more apart and hardly couple, so they would be paramagnetic at all but the lowest temperatures.", "The gap depends on the order: in r²SCAN+U+rVV10 and on the same k-points, another state, with opposed spins and no net moment, has a gap that is 0.05 eV wider."]}, "run_times": {"this_property": ["Our DFT code, r²SCAN+U+rVV10 single point with Bader charges (18 atoms, 75 k-points, spin-polarised): 48 s on 16 vCPUs (Intel Xeon)."]}}